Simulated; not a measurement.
{"formula": "CdSiP2", "space_group": "I-42d", "property": "sound speeds, the Debye temperature, and rough estimates of the thermal conductivity", "method": {"name": "Christoffel's equation for sound, starting from the crystal as relaxed in rev-vdW-DF2", "program": "VASP 6.6.1", "run_in": "rev-vdW-DF2", "by_quantity": ["Debye temperature, longitudinal speed of sound, transverse speed of sound: rev-vdW-DF2, from the elastic constants"], "in_general": "The elastic constants, from strained cells in the ground state's own method, give the speeds and the Debye temperature. Cahill's model gives the conductivity of a glass, and Slack's formula a rough one for the crystal, with no scattering calculated and the anharmonicity guessed from Poisson's ratio. In our test on 51 measured crystals, with r²SCAN's elastic constants, Slack's was typically off by a factor of 2.6, either way. The ground state's own program gives the stresses. Our own scripts fit the elastic constants to them, and apply the published formulas."}, "structure": {"cell": {"a": 5.692, "c": 10.541}, "sites": [["Cd", "4a", 0, 0, 0], ["Si", "4b", 0, 0, 0.5], ["P", "8d", 0.2941, 0.25, 0.125]], "relaxed_in": "rev-vdW-DF2", "starting_structure": "a calculated one from the Open Quantum Materials Database"}, "values": {"longitudinal_sound_speed_of_a_polycrystal_in_km/s": 5.74, "shear_sound_speed_of_a_polycrystal_in_km/s": 3.14, "Debye_mean_of_the_sound_speeds_in_km/s": 3.47, "highest_sound_speed_in_any_direction_in_km/s": 6.11, "lowest_sound_speed_in_any_direction_in_km/s": 2.44, "acoustic_impedance_of_a_polycrystal_in_MRayl": 22.6, "Debye_temperature_from_the_elastic_constants_in_K": 373, "least_lattice_thermal_conductivity_at_300_K_by_Cahill's_model_in_W/(m_K)": 0.78, "lattice_thermal_conductivity_at_300_K_by_Slack's_formula_in_W/(m_K)": 6.7}, "notes_on_the_results": {"notes": ["Sound, from the elastic constants by VASP's rev-vdW-DF2: in a polycrystal 5.74 km/s lengthwise and 3.14 in shear, from a bulk modulus of 77.9 GPa, a shear modulus of 38.9 GPa and a density of 3.94 g/cm³. Its acoustic impedance is 22.6 MRayl.", "The three waves' speeds in km/s are 5.46, 3.67 and 3.56 along a; 5.10, 3.67 and 3.67 along c. Over all directions they range from 2.44 to 6.11.", "Debye temperature: 373 K, from a mean speed of 3.47 km/s, which is over the single crystal's directions and weights the slowest waves most.", "Cahill's model gives 0.78 W/(m K) at 300 K for the conductivity that its lattice would have as a glass, which is roughly the least that it could have.", "Slack's formula gives 6.7 W/(m K) at 300 K, for 8 atoms in the primitive cell and a Grüneisen parameter of 1.69, which is only guessed from Poisson's ratio, 0.29. No scattering of phonons was calculated."]}, "run_times": {"this_calculation": ["The learned potential PET-OMat, finite-difference Hessian to precondition DFT's relaxation, 5 runs (8 atoms): 7 to 11 s each on 4 vCPUs (AMD EPYC), summing to 50 s.", "VASP, rev-vdW-DF2 relaxation in a fixed cell for the elastic constants, 5 runs (8 atoms, 5×5×5 k-mesh): from 48 s (2 steps) to 2.1 min (3 steps) on 16 vCPUs, summing to 7.0 min.", "Together these used 1.9 vCPU-hours."]}}